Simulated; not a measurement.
{"formula": "ScTaO4", "space_group": "P2/c", "property": "effective masses", "method": {"name": "r²SCAN without spin–orbit coupling or phonons, as the bare bands' conductivity masses, averaged over each edge's carriers at 300 K", "program": "The DFT code and BoltzTraP2 26.3.1"}, "notes": ["A carrier's mass is the harmonic mean over directions.", "The distance to the next band is the least at one k-point, among the states within 0.1 eV of the edge.", "Coordinates of k are in the reciprocal axes of the conventional cell.", "The remaining notes are on the crystal's structure and ground state.", "In a wide-gap oxide of Ti, V, Nb, Ta, Mo or W, the gap in r²SCAN is typically 0 to 15% below the measured edge of absorption, by our tests."], "caution": "Some of these results are doubtful; see the notes after them.", "structure": {"cell": {"a": 4.807, "b": 5.69, "c": 5.11, "beta": 91.42}, "sites": [["Sc", "2e", 0, 0.1771, 0.25], ["Ta", "2f", 0.5, 0.6778, 0.25], ["O", "4g", 0.2358, 0.1159, 0.5944], ["O", "4g", 0.2824, 0.3932, 0.0646]], "relaxed_in": "r²SCAN", "starting_structure": "a calculated one from the Materials Project"}, "values": {"electron_mass_mₑ": 2.4, "electron_masses_by_direction_mₑ": {"at 7° from a": 2.0, "at 7° from the normal to the ab plane": 2.3, "along b": 3.0}, "electron_density_of_states_mass_mₑ": 6.6, "effective_density_of_conduction_states_at_300_K_per_cm3": 4.2e+20, "conduction_bottom_at": "near k = (0.04, 0.03, 0)", "distance_to_the_next_conduction_band_eV": 0.0, "hole_mass_mₑ": 3.5, "hole_masses_by_direction_mₑ": {"along b": 2.5, "at 8° from the normal to the ab plane": 3.1, "at 8° from a": 7.0}, "hole_density_of_states_mass_mₑ": 6.2, "effective_density_of_valence_states_at_300_K_per_cm3": 3.9e+20, "valence_top_at": "near k = (0.04, 0.03, 0)", "distance_to_the_next_valence_band_eV": 0.01}, "ground_state": {"method": "r²SCAN", "program": "dft", "energy_above_hull_meV_per_atom": 0, "magnetic_order": "none"}, "notes_on_the_results": {"notes": ["The remaining notes are on the crystal's structure and ground state.", "Learned potentials relaxed some other structures of this formula and put them higher, and DFT didn't calculate them, so one may still be lower."], "on_the_method": {"known_error": "We have no test on bands as narrow as its holes', whose masses depend strongly on the functional, and whose real carriers often hop as small polarons, while in our tests the electrons' masses of 12 semiconductors were 8% off HSE06's."}}, "run_times": {"this_property": ["r²SCAN single point with band energies, 2 runs (12 atoms, 72 k-points): 9 s (bands at 2 k-points) and 11 s (bands at 111 k-points) on 4 vCPUs.", "r²SCAN single point with band energies, 4 runs (12 atoms, 72 k-points): from 8 s to 11 s (both of those: bands at 320 k-points) on 16 vCPUs, summing to 40 s.", "BoltzTraP2, band interpolation and Boltzmann transport (12 atoms, 8 bands, 622 irreducible k-points): 12 s on 4 vCPUs (AMD EPYC).", "Together these used 13 vCPU-minutes."]}}